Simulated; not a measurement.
{"formula": "Zr10Ir3Pt3", "space_group": "P-62m", "property": "Bader charges", "method": {"name": "r²SCAN, with Bader's analysis of the density", "program": "our DFT code", "known_error": "In our tests on over 100 crystals, our DFT code's and VASP's mean charges of an element differed by 0.01 e in the median, and by about 0.3 e at most, in perchlorates, where our DFT code's match a calculation with all the electrons."}, "notes": ["Sites are numbered by element in the order of the structure's list, and are given only where an element's atoms differ by 0.05 e or more.", "A Bader charge is not an oxidation state: in a salt it's usually smaller, and in an alloy it also counts how the atoms share the space.", "Our own script averages the atoms' charges, and gives any maximum of the density on a bond between two like atoms of a non-metal or metalloid to those atoms.", "Electrons between the atoms, as in an electride, count as an atom's unless the density has a maximum there.", "The values leave out spin–orbit coupling."], "structure": {"cell": {"a": 8.156, "c": 5.441}, "sites": [["Zr", "3f", 0.2431, 0, 0], ["Zr", "3g", 0.7549, 0, 0.5], ["Zr", "4h", "1/3", "2/3", 0.2466], ["Ir", "3f", 0.6049, 0, 0], ["Pt", "3g", 0.3979, 0, 0.5]], "relaxed_in": "r²SCAN", "starting_structure": "a calculated one from the Materials Project"}, "values": {"mean_charges_e": {"Zr": 1.4, "Ir": -2.39, "Pt": -2.28}, "charges_of_unlike_sites_e": {"Zr1": 1.42, "Zr2": 1.44, "Zr3": 1.36}, "mean_basin_volumes_Å3": {"Zr": 15.2, "Ir": 27.2, "Pt": 26.6}}, "ground_state": {"method": "r²SCAN", "program": "our DFT code", "energy_above_hull_meV_per_atom": 29, "magnetic_order": "none"}, "run_times": {"this_property": ["Our DFT code, r²SCAN single point with Bader charges (16 atoms, 324 k-points): 75 s on 4 vCPUs (AMD EPYC)."]}}